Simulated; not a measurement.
{"title": "On bare NiO(100), Hhfac hands one hfac to one Ni atom, while the rest of it bonds to an O atom", "sort": "barrier of a ligand's transfer to an oxide", "process": "A model of a step in thermal atomic layer etching. Materials and reagents are varied systematically, so this pair needn't be a known or workable etch.", "equation": "O* + Hhfac → O–H* + hfac*", "notation": "A star marks what is bound to the surface. Each gas is the one written molecule, though some would condense or form dimers, as those of Al and Ga do strongly. hfac is hexafluoroacetylacetonate.", "surface": "bare NiO(100). The reacting atom is one of the top Ni atoms, chosen for its low coordination. It starts with 5 O as neighbours. Only paths that hand the ligand to that atom were searched.", "series": [{"series": "On oxides, Hhfac hands one hfac to a metal atom, while the rest of it bonds to an O atom", "what_changes": "the surface", "here": "bare NiO(100)"}, {"series": "On the (100) face of a rock-salt oxide, Hhfac hands one hfac to a metal atom, while the rest of it bonds to an O atom", "what_changes": "the compound", "here": "NiO"}, {"series": "On bare NiO(100), HL hands one L to one Ni atom, while the rest of it bonds to an O atom", "what_changes": "the ligand L", "here": "hfac"}], "method": {"slab": "The slab was cut from the crystal, at r²SCAN+rVV10's lattice, as a stoichiometric and nonpolar one whose ending the learned potential PET-MAD chose. Both its sides were relaxed in r²SCAN+rVV10 before its lowest atoms were held. Its ions start in high spin, in an antiferromagnetic order. The searches for lower electronic states keep that order, and no Hubbard U is used. For this record DFT relaxed all but the 64 held atoms of the slab's 160 (Ni₈₀O₈₀), in a periodic cell of 11.75 by 12.08 Å at 76° (1.38 nm²) that is 27.5 Å high.", "dft": "Plane-wave PAW DFT, with a cutoff of 570 eV (around which the plane waves fade out), the Γ point alone, Gaussian smearing of 0.02 eV and a dipole correction. Each gas is one molecule in a box, at the same cutoff. Structures were converged on r²SCAN+rVV10's own forces, to 0.03 eV/Å unless a doubt says otherwise, by our optimiser, in which a learned potential only chooses the next point. Each energy is then a single point with a search for lower electronic states, magnetic ones included. The values in HSE06-D3(BJ), rev-vdW-DF2 and RPBE are such single points on r²SCAN+rVV10's structures, and not those methods' own minima or saddles. RPBE has no dispersion term, so can put a state that dispersion binds, as it does a large adsorbed molecule, far too high.", "search": "Paths were searched with the potential PET-MAD (PET-MAD-S 1.6, learned from r²SCAN without spin), with D3(BJ) added. From 16 choices of reacting atoms it relaxed 224 poses with the bonds half made, tried to climb from 32 of them to saddles, and drove the bonds from 20 other starts, and found 45 paths, repeats included. The choices were of these sorts: H goes to a bridging O of the same Ni atom; H goes to a bridging O that isn't bonded to that Ni atom. One of the lowest paths was then tried in DFT. A lower path, or another reaction altogether, may exist. Any barrier between the gas and the path's start wasn't searched for in DFT. That potential was shown Mg in place of Ni, and Zn for the reacting atom."}, "known_errors": ["This sort of step hasn't been checked against measurements on surfaces.", "A search with twice the effort and another seed led DFT to a highest saddle or a product over 0.1 eV lower in 8 of 28 repeated cases (by up to 1.19 eV), and to another sort of outcome in 3. On bare oxides alone, it found a lower one in 4 of 7. A finer k-mesh changed 14 cases' energies by 0.003 eV on average (0.4% of their mean size), and by at most 0.01.", "Molecules and crystals passed our check of the changes between like cases, against measured or tabulated enthalpies, which include the vibrations that these energies lack. r²SCAN+rVV10's mean errors, with their shares of the enthalpies' mean size, were 0.17 eV (5%) for 19 sublimations of halides, 0.10 eV (9%) for 13 gaseous dimers and adducts, 0.31 eV (33%) for 9 gas reactions that each exchange two to four F for Cl (half of it from InF₃ alone) and 0.33 eV (35%) for 4 reactions that form gaseous acetylacetonates. In the first two groups its values mostly lie above the enthalpies. On r²SCAN+rVV10's structures the four shares were 4, 8, 50 and 52% in HSE06-D3(BJ); 11, 10, 39 and 46% in rev-vdW-DF2; 43, 42, 41 and 53% in RPBE; 4, 5, 35 and 24% in ωB97M-V.", "Energies are electronic ones, extrapolated to no smearing, with no zero-point, thermal or entropy terms and no spin–orbit coupling. They hold for this slab and coverage, and the slab's size wasn't varied for this case."], "reacting_bonds": {"site_and_mechanism": "H goes to a bridging O of the same Ni atom", "bonds_to_form": ["O162–Ni76", "H161–O142"], "bonds_to_break": ["H161–O174"], "bonds_free_to_break_or_stay": ["O142–Ni76"]}, "outcome": "No barrier was found along this path. DFT followed it downhill to the reacted state. It starts 0.35 eV below the reactants apart, with the gas's nearest atom 3.3 Å from one of the surface's. The gas can also stay whole, as the adsorbed complex, and the barrier from that is unknown.", "values": [{"quantity": "barrier from the path's start to its end", "definition": "No saddle was found, in r²SCAN+rVV10. The other methods didn't test that.", "eV": {"r²SCAN+rVV10": 0.0}}, {"quantity": "adsorption energy", "definition": "The energy of the adsorbed complex less that of the reactants apart. It's negative where the gas binds, before it reacts. Only places near the reacting sites were searched.", "eV": {"r²SCAN+rVV10": -1.19, "HSE06-D3(BJ)": -0.77, "rev-vdW-DF2": -0.84, "RPBE": 0.7}, "agreement": "The slab's 3 methods with dispersion agree on the sign, and span 0.42 eV, or 35% of r²SCAN+rVV10's value. RPBE, without dispersion, has the opposite sign to r²SCAN+rVV10."}, {"quantity": "reaction energy", "definition": "The energy of the path's end less that of the reactants apart. It's negative where the step releases energy. The product is the minimum in which this path ends, and may not be the lowest.", "eV": {"r²SCAN+rVV10": -2.08, "HSE06-D3(BJ)": -1.66, "rev-vdW-DF2": -1.31, "RPBE": 0.65}, "agreement": "The slab's 3 methods with dispersion agree on the sign, and span 0.77 eV, or 37% of r²SCAN+rVV10's value. RPBE, without dispersion, has the opposite sign to r²SCAN+rVV10."}], "notes": ["HSE06-D3(BJ)'s values are less sure, since the program warned of the surface before the step, the path's end and the adsorbed complex (dispersion reference change).", "D3's coefficients for Ni switch near these structures, by a step of about 0.07 eV for each such atom, so HSE06-D3(BJ)'s values, and any that build on them, are less sure."], "states": {"about": "All of these are r²SCAN+rVV10's, unless a key names another method. An atom's number is its place in the cell, and a bonded neighbour is any atom within about 1.3 times the sum of the covalent radii, which at a saddle can be a mere contact. Energies count from the surface before the step, with any arriving gas far away. Stiff vibrations are the harmonic ones above 1300 cm⁻¹, of the atoms around the reacting bonds alone. Atoms' moments are Hirshfeld's. A slab's gap and edges are those of the whole thin slab at its k-points, surface states and underside included, so they aren't the material's own. Where a molecule has no bound empty level, its LUMO is a state of its box. The dipole is the whole cell's, and is positive where its positive end is on top.", "in_order": [{"state": "the surface before the step", "is": "a minimum", "lengths_Å": {"O142–Ni76": 2.07}, "bonded_neighbours_Å": {"Ni76": "O123 2.05, O131 2.07, O142 2.07, O139 2.08, O138 2.08", "O142": "Ni70 2.05, Ni78 2.07, Ni76 2.07, Ni59 2.08, Ni54 2.08"}, "bader_charges_e": {"Ni76": 1.24, "O142": -1.25}, "moments_muB": {"cell": 0.0, "Ni76": -1.6}, "gap_eV": {"r²SCAN+rVV10": 1.92, "HSE06-D3(BJ)": 3.71}, "band_edges_from_the_vacuum_eV": {"r²SCAN+rVV10": {"highest_filled": -4.81, "lowest_empty": -2.89}, "HSE06-D3(BJ)": {"highest_filled": -5.58, "lowest_empty": -1.87}}, "dipole_e_Å": 0.0}, {"state": "the arriving gas", "is": "a molecule of C₅H₂O₂F₆", "lengths_Å": {"H161–O174": 1.01}, "stiff_vibrations_per_cm": [1388, 1543, 1665, 2895], "bonded_neighbours_Å": {"H161": "O174 1.01", "O162": "C163 1.23", "O174": "H161 1.01, C169 1.31"}, "bader_charges_e": {"H161": 0.65, "O162": -1.15, "O174": -1.16}, "homo_lumo_gap_eV": {"r²SCAN+rVV10": 3.76, "HSE06-D3(BJ)": 4.67}}, {"state": "the adsorbed complex", "is": "a minimum off the path, the lowest that was found with the gas whole, which may lie at another site", "energy_eV": -1.19, "lengths_Å": {"H161–O174": 1.01, "O162–Ni79": 2.2, "O174–Ni71": 2.27}, "stiff_vibrations_per_cm": [1347, 1455, 1580, 2908], "bonded_neighbours_Å": {"Ni71": "O126 2.05, O139 2.07, O140 2.08, O138 2.09, O143 2.11", "Ni79": "O132 2.07, O144 2.08, O128 2.08, O138 2.10, O143 2.10, O162 2.20", "H161": "O174 1.01", "O162": "C163 1.25, Ni79 2.20", "O174": "H161 1.01, C169 1.32"}, "bader_charges_e": {"Ni71": 1.26, "Ni79": 1.29, "H161": 0.66, "O162": -1.18, "O174": -1.18, "sum over the atoms from the gas": -0.12}, "moments_muB": {"cell": 0.0, "Ni76": -1.6}, "gap_eV": {"r²SCAN+rVV10": 0.36, "HSE06-D3(BJ)": 1.34}, "dipole_e_Å": 0.22, "other_bonds_since_the_reactants": "Ni79–O162 formed"}, {"state": "the path's start", "is": "no minimum, but the point from which DFT's free relaxation began, as the potential's search placed it", "energy_eV": -0.35, "lengths_Å": {"O162–Ni76": 3.34, "H161–O142": 3.45, "H161–O174": 1.01, "O142–Ni76": 2.08}}, {"state": "the path's end", "is": "a minimum", "energy_eV": -2.08, "lengths_Å": {"O162–Ni76": 2.21, "H161–O142": 0.98, "H161–O174": 1.89, "O142–Ni76": 2.14}, "stiff_vibrations_per_cm": [1540, 1619, 3421], "bonded_neighbours_Å": {"Ni76": "O138 2.03, O139 2.09, O123 2.10, O131 2.11, O142 2.14, O162 2.21", "O142": "H161 0.98, Ni78 2.13, Ni76 2.14, Ni59 2.16, Ni70 2.20", "H161": "O142 0.98", "O162": "C163 1.24, Ni76 2.21", "O174": "C169 1.25"}, "bader_charges_e": {"Ni76": 1.29, "O142": -1.29, "H161": 0.63, "O162": -1.21, "O174": -1.21, "sum over the atoms from the gas": -0.24}, "moments_muB": {"cell": 0.0, "Ni76": -1.6}, "gap_eV": {"r²SCAN+rVV10": 1.59, "HSE06-D3(BJ)": 2.91}, "dipole_e_Å": -0.3}]}, "structures": {"about": "Positions in Å of the reacting groups and the atoms that hold them, with the vacuum along +z. The minima and saddles are r²SCAN+rVV10's. The slab is periodic in its plane, so two bonded atoms may be printed a cell apart.", "the path's start": "Ni54 4.41 4.35 14.26; Ni59 7.34 4.35 14.26; Ni70 5.87 5.83 12.22; Ni76 4.40 7.29 14.27; Ni78 7.35 7.28 14.26; O123 4.41 7.30 12.21; O131 2.94 5.82 14.28; O138 2.93 8.75 14.26; O139 5.88 8.75 14.27; O142 5.87 5.82 14.28; H161 5.54 6.58 17.63; O162 4.29 7.59 17.60; C163 3.58 7.10 18.49; C164 2.21 7.73 18.79; F165 2.10 8.01 20.10; F166 2.03 8.85 18.10; F167 1.23 6.87 18.47; C168 3.95 5.96 19.26; C169 5.16 5.37 18.98; C170 5.68 4.16 19.74; F171 4.80 3.76 20.67; F172 5.91 3.15 18.90; F173 6.83 4.47 20.35; O174 5.98 5.78 18.05; H175 3.32 5.57 20.04", "the path's end": "Ni54 4.34 4.28 14.31; Ni59 7.40 4.30 14.33; Ni70 5.87 5.82 12.18; Ni76 4.36 7.34 14.34; Ni78 7.42 7.36 14.23; O123 4.42 7.28 12.24; O131 2.92 5.80 14.23; O138 2.93 8.77 14.25; O139 5.90 8.76 14.26; O142 5.91 5.86 14.38; H161 5.97 5.86 15.36; O162 4.54 6.71 16.45; C163 3.90 5.67 16.71; C164 2.42 5.85 17.12; F165 2.33 5.89 18.46; F166 1.89 7.00 16.66; F167 1.62 4.84 16.71; C168 4.35 4.33 16.74; C169 5.70 3.88 16.71; C170 5.89 2.40 17.13; F171 4.88 1.60 16.71; F172 7.04 1.88 16.67; F173 5.92 2.32 18.46; O174 6.73 4.53 16.45; H175 3.62 3.59 17.02"}, "run_times": ["search for a molecule's low forms with the learned potential OrbMol-v2 (15 atoms): 82 s on 8 vCPUs (AMD EPYC).", "search for the step's paths with the learned potential PET-MAD and D3(BJ) (175 atoms): 3,677 s on 16 vCPUs (AMD EPYC).", "r²SCAN+rVV10 relaxation, with the learned potential PET-MAD choosing the steps, 8 runs (160 to 175 atoms): 346 to 3,587 s each on 16 vCPUs (AMD EPYC, Intel Xeon).", "r²SCAN+rVV10 single point, with a search for lower electronic states, 10 runs (160 to 175 atoms): 182 to 376 s each on 16 vCPUs (AMD EPYC, Intel Xeon).", "r²SCAN+rVV10 relaxation of a molecule in the DFT code, with the learned potential PET-MAD choosing the steps (15 atoms): 44 s on 8 vCPUs (AMD EPYC).", "r²SCAN+rVV10 single point of a molecule in the DFT code, with a search for lower electronic states (15 atoms): 38 s on 8 vCPUs (AMD EPYC).", "r²SCAN+rVV10 search for saddles and their ends in the DFT code, with the learned potential PET-MAD choosing the steps (175 atoms): 2,203 s on 16 vCPUs (AMD EPYC).", "rev-vdW-DF2 single point of a molecule in the DFT code, with a search for lower electronic states (15 atoms): 22 s on 8 vCPUs (AMD EPYC).", "RPBE single point of a molecule in the DFT code, with a search for lower electronic states (15 atoms): 12 s on 8 vCPUs (AMD EPYC).", "HSE06-D3(BJ) single point of a molecule in the DFT code, with a search for lower electronic states, 2 runs (15 atoms): 17 to 19 s each on one H200.", "rev-vdW-DF2 single point, with a search for lower electronic states, 2 runs (160 to 175 atoms): 80 to 147 s each on 16 vCPUs (AMD EPYC, Intel Xeon).", "RPBE single point, with a search for lower electronic states, 2 runs (160 to 175 atoms): 66 to 129 s each on 16 vCPUs (AMD EPYC).", "HSE06-D3(BJ) single point, with a search for lower electronic states, 2 runs (160 to 175 atoms): 31 to 33 s each on one H200.", "rev-vdW-DF2 single points on 2 structures in the DFT code, with a search for lower electronic states (175 atoms): 263 s on 16 vCPUs (AMD EPYC).", "RPBE single points on 2 structures in the DFT code, with a search for lower electronic states (175 atoms): 287 s on 16 vCPUs (AMD EPYC).", "HSE06-D3(BJ) single points on 2 structures in the DFT code, with a search for lower electronic states (175 atoms): 66 s on one H200.", "r²SCAN+rVV10 force constants by finite differences in the DFT code, 3 runs (160 to 175 atoms): 2,266 to 3,757 s each on 16 vCPUs (AMD EPYC, Intel Xeon).", "r²SCAN+rVV10 force constants by finite differences in the DFT code (15 atoms): 146 s on 8 vCPUs (AMD EPYC).", "search for low forms with the learned potential PET-MAD and D3(BJ), 4 runs (161 to 175 atoms): 1,898 to 3,890 s each on 16 vCPUs (AMD EPYC, Intel Xeon).", "search for low forms with the learned potential PET-MAD and D3(BJ) (160 atoms): 2,071 s on 32 vCPUs (AMD EPYC).", "ωB97M-V single point, with a search for lower electronic states, 2 runs (160 to 175 atoms): 80 to 88 s each on one H200.", "anneals by molecular dynamics, and relaxations with a learned potential, and not DFT (175 atoms): 142 s on one shared H100.", "r²SCAN+rVV10 relaxation of a molecule in the DFT code, with the learned potential OrbMol-v2 choosing the steps (15 atoms): 27 s on 16 vCPUs (AMD EPYC).", "r²SCAN+rVV10 single point of a molecule in the DFT code, with a search for lower electronic states (15 atoms): 29 s on 16 vCPUs (AMD EPYC).", "rev-vdW-DF2 single point of a molecule in the DFT code, with a search for lower electronic states (15 atoms): 20 s on 16 vCPUs (AMD EPYC).", "RPBE single point of a molecule in the DFT code, with a search for lower electronic states (15 atoms): 13 s on 16 vCPUs (AMD EPYC).", "ωB97M-V single point of a molecule in the DFT code, with a search for lower electronic states (15 atoms): 22 s on one H200."]}